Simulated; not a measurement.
{"series": "Selective deposition: TiCl₄ [titanium tetrachloride], after each inhibitor, on two surfaces. The first is bare Ru(0001), and the second is amorphous TiO₂ with 4.1 OH per nm²", "what_changes": "the inhibitor", "about": "These values are gathered from the members' own records, and the series may have further members that aren't given here. A pair of members is compared in the methods that have both. The methods disagree on it if two put it in opposite orders, each by more than any stated margin, and it's otherwise too close to tell if one is within that margin. Signs are counted likewise. A percentage is null where the mean size is within the margin. Agreement between methods doesn't show that they're right.", "quantities": [{"quantity": "the inhibitor's binding energy on the first clean surface less that on the second, in eV, which is negative where the first binds it more strongly", "methods_and_checks": ["Plane-wave PAW DFT, on periodic slabs. Learned potentials quenched any glass and proposed the poses and paths, and r²SCAN+rVV10 refined the lowest, so it gives the structures, bond lengths and charges. The other functionals' energies are single points on those structures, with hybrids only where the slab has a gap. A lower pose or path may exist, and only a few sorts of first reaction were searched. This method's transition states missed our check against measurements: r²SCAN+rVV10 put 18 of 19, mostly of small molecules on silicon and metals, lower against the gas than experiments do, and was off by 0.38 eV on average (76% of their mean size, or 3.7 decades in a rate at 250 °C), and rev-vdW-DF2 by 0.30 eV (59%). A second check judged r²SCAN+rVV10's mean errors by pass marks that we fixed beforehand. Its measurements are mostly of small molecules, and its desorptions mostly of weakly bound ones, near 200 K. The 55 free-energy barriers to desorption from metals were 22% off, mostly too high, which passes, but is no better than guessing one value for all (rev-vdW-DF2 was 30% off, mostly too low, and misses). Without Au and Ag r²SCAN+rVV10's error is 32%, which would miss. The 31 on bare oxides and graphite were 18% off, which passes (rev-vdW-DF2 was 29% off, and misses). The 20 prefactors of desorption were 1.5 decades off, mostly too high, which only just passes, but is no better than guessing one value for all. The 16 free-energy barriers to a first reaction on metals were 26% off, mostly too low, which misses (rev-vdW-DF2 was 26% off, mostly too low, and misses). The 14 free-energy barriers to a layer's decomposition on metals were 51% off, mostly too high, which misses, and is no better than guessing one value for all (rev-vdW-DF2 was 50% off, and misses). The worst was four times too high, in a perfect layer that left its fragments no free site, and 3 more layers gave no value. The 10 chances that a precursor reacts at a collision were 4.2 decades off, too high in 8, which misses, and is no better than guessing one value for all (rev-vdW-DF2 was 4.0 decades off, too high in 8, and misses). About half of those references are our estimates from the dose that saturates a face, whereas the calculation is for its best site. The 12 chances that H₂ or CH₄ reacts at a collision with a metal were 1.6 decades off, too high in 12, which passes (rev-vdW-DF2 was 1.0 decades off, too high in 10, and passes). The 43 full layers' densities were 27% off, which misses. On metals the outcome was right for 42 of 43 molecules that react on heating, and 18 of 27 that leave whole, which misses. Another 5 of its slowest cases hadn't ended. No rate was checked for a precursor of Mo, Ru or Hf, on a native oxide, or for any precursor on a layer. These are calculated steps on ideal slabs, and no forecast of whether or where a film grows, even where the methods agree. A rule that we built on such steps called 22 of 50 published cases of selective deposition rightly (44%), where always saying “no selectivity” gets 25."], "members": [{"member": "AcOH [acetic acid]", "r²SCAN+rVV10": 0.24, "rev-vdW-DF2": 0.25, "optB88-vdW": 0.33}, {"member": "BuSH [butanethiol]", "r²SCAN+rVV10": -0.97, "rev-vdW-DF2": -0.79, "optB88-vdW": -0.48}, {"member": "Hacac [acetylacetone (enol)]", "r²SCAN+rVV10": -0.92, "rev-vdW-DF2": -0.71, "optB88-vdW": -0.33}, {"member": "SiMe₂(NMe₂)₂ [bis(dimethylamino)dimethylsilane]", "r²SCAN+rVV10": -0.69, "rev-vdW-DF2": -0.48, "optB88-vdW": -0.24}, {"member": "SiMe₃(NMe₂) [(dimethylamino)trimethylsilane]", "r²SCAN+rVV10": -0.23, "rev-vdW-DF2": -0.11, "optB88-vdW": 0.11}, {"member": "aniline", "r²SCAN+rVV10": -2.17, "rev-vdW-DF2": -1.91, "optB88-vdW": -1.39}], "agreement": {"margin": 0.05, "all methods": {"on_each_member's_sign": {"agree": 5, "disagree": 1}, "on_each_pair's_order": {"agree": 14, "disagree": 0, "too_close_to_tell": 1}}, "rev-vdW-DF2 against r²SCAN+rVV10": {"on_each_member's_sign": {"agree": 6, "disagree": 0}, "on_each_pair's_order": {"agree": 14, "disagree": 0, "too_close_to_tell": 1}, "mean_difference": 0.165, "mean_absolute_difference_as_percent_of_the_mean_size": 19.0, "mean_absolute_difference_in_changes_between_members_as_percent_of_their_mean_size": 10.7}, "optB88-vdW against r²SCAN+rVV10": {"on_each_member's_sign": {"agree": 5, "disagree": 1}, "on_each_pair's_order": {"agree": 14, "disagree": 0, "too_close_to_tell": 1}, "mean_difference": 0.457, "mean_absolute_difference_as_percent_of_the_mean_size": 52.5, "mean_absolute_difference_in_changes_between_members_as_percent_of_their_mean_size": 29.2}}}]}